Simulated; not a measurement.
{"formula": "AcAg3F8", "space_group": "Cm", "property": "magnetic ground state among collinear orders", "method": {"name": "r²SCAN", "program": "dft", "known_error": "On insulators without a U in our tests, it told rightly whether a magnet has a net moment or is an antiferromagnet in 124 of 135, missed measured ordered moments by 0.4 μB on average, and gave an order to 9 of 22 that really have none."}, "notes": ["The moments are spins alone, and a site's is that within a sphere whose radius is about 0.4 of its atom's shortest bond.", "A label such as Ag1 counts that element's sites, in the structure's order.", "The values with spin–orbit coupling rest on a further run, with no atom moved and the spins started along c. All the others leave it out."], "caution": "Some of these results are doubtful; see the notes after them.", "structure": {"cell": {"a": 14.671, "b": 4.169, "c": 6.61, "beta": 91.48}, "sites": [["Ag", "2a", 0, 0, 0], ["Ag", "2a", 0.1322, 0, 0.4531], ["Ag", "2a", 0.2812, 0, 0.0113], ["Ac", "2a", 0.855, 0, 0.5531], ["F", "2a", 0.0274, 0, 0.6993], ["F", "2a", 0.1361, 0, 0.0783], ["F", "2a", 0.2345, 0, 0.6998], ["F", "2a", 0.3364, 0, 0.3217], ["F", "2a", 0.4095, 0, 0.7237], ["F", "2a", 0.7007, 0, 0.4044], ["F", "2a", 0.8551, 0, 0.9515], ["F", "2a", 0.9837, 0, 0.3099]], "relaxed_in": "r²SCAN", "starting_structure": "a calculated one from the Alexandria database"}, "values": {"magnetic_order": "antiferromagnetic", "kind_of_order_is_decided_in_this_method": true, "net_moment_μB_per_formula_unit": 0.0, "site_moments_μB": {"Ag1": [0.42, -0.42], "Ag2": [0.22, -0.22], "Ag3": [0.25, -0.25], "F1": [0.08, -0.08], "F2": [0.07, -0.07], "F3": [0.13, -0.13], "F7": [0.06, -0.06], "F8": [0.08, -0.08]}, "with_spin_orbit": {"sizes_of_spin_moments_μB": {"Ag": {"from": 0.21, "to": 0.41}}}, "without_it_on_the_same_k_points": {"sizes_of_spin_moments_μB": {"Ag": {"from": 0.22, "to": 0.42}}}, "list_of_orders": [{"order": "spins opposed in all of the Ag1–Ag2 pairs at 3.51 Å, none of the Ag2–Ag3 pairs at 3.68 Å, half of the Ag1–Ag3 pairs at 3.86 Å, all of the Ag1–Ag2 pairs at 4.10 Å and all of the Ag1–Ag3 pairs at 4.11 Å", "energy_meV_per_magnetic_atom": -8.9}, {"order": "spins opposed in all of the Ag1–Ag2 pairs at 3.51 Å, none of the Ag2–Ag3 pairs at 3.68 Å, none of the Ag1–Ag3 pairs at 3.86 Å, all of the Ag1–Ag2 pairs at 4.10 Å and all of the Ag1–Ag3 pairs at 4.11 Å", "energy_meV_per_magnetic_atom": -8.8}, {"order": "the ground state's order (spins opposed in none of the Ag1–Ag2 pairs at 3.51 Å, all of the Ag2–Ag3 pairs at 3.68 Å, half of the Ag1–Ag3 pairs at 3.86 Å, all of the Ag1–Ag2 pairs at 4.10 Å and all of the Ag1–Ag3 pairs at 4.11 Å)", "energy_meV_per_magnetic_atom": -8.8}, {"order": "no moments", "energy_meV_per_magnetic_atom": 0}]}, "ground_state": {"method": "r²SCAN", "program": "dft", "energy_above_hull_meV_per_atom": 88}, "notes_on_the_results": {"notes": ["By their coarse meshes of k-points, the list's energies can be several meV off.", "Spins are parallel out to 3.53 Å, and opposed in all of the Ag2–Ag3 pairs at 3.69 Å and in half of the Ag1–Ag3 pairs at 3.83 Å. The spins form alternating (111) layers, 1.0 to 1.4 Å apart. The pairs that F bridges at over 140° are Ag–F–Ag at 4.12 Å (154°) and 4.15 Å (149°), all opposed; and Ag–F–Ag at 4.24 Å (155°), all parallel.", "This is the lowest state found from 25 collinear starts. The list's distances and energies, per Ag, are from rougher runs with fewer k-points, on the structure relaxed from parallel spins. With the two compared states relaxed and with the full k-points, this state lies 15.3 meV per Ag below the state without moments. The order that is lowest in the list ends 1.1 meV per Ag above this one. The list leaves out further states, from −8.6 up.", "Without a U, the gap in r²SCAN of a compound with moments on an open d shell can be several times too narrow."]}}